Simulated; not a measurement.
{"formula": "MnAl3", "space_group": "Pmmn", "property": "Bader charges", "method": {"name": "r²SCAN, with Bader's analysis of the density", "program": "our DFT code", "known_error": "In our tests on over 100 crystals, our DFT code's and VASP's mean charges of an element differed by 0.01 e in the median, and by about 0.3 e at most, in perchlorates, where our DFT code's match a calculation with all the electrons."}, "notes": ["Sites are numbered by element in the order of the structure's list, and are given only where an element's atoms differ by 0.05 e or more.", "A Bader charge is not an oxidation state: in a salt it's usually smaller, and in an alloy it also counts how the atoms share the space.", "Our own script averages the atoms' charges, and gives any maximum of the density on a bond between two like atoms of a non-metal or metalloid to those atoms.", "Electrons between the atoms, as in an electride, count as an atom's unless the density has a maximum there.", "The remaining notes are on the crystal's structure and ground state.", "r²SCAN can give a metal moments that are too large, or that the real one lacks, and can choose the wrong order."], "caution": "The crystal's structure or ground state is in some doubt; see the notes after the results.", "values": {"mean_charges_e": {"Mn": -0.8, "Al": 0.27}, "charges_of_unlike_sites_e": {"Al1": 0.44, "Al2": 0.18}, "mean_basin_volumes_Å3": {"Mn": 17.1, "Al": 13.4}}, "structure": {"origin_choice": 2, "cell": {"a": 4.583, "b": 5.268, "c": 4.754}, "sites": [["Mn", "2a", 0.25, 0.25, 0.1501], ["Al", "2b", 0.25, 0.75, 0.1459], ["Al", "4e", 0.25, 0.0009, 0.6585]], "relaxed_in": "r²SCAN", "starting_structure": "a calculated one from the Alexandria database"}, "ground_state": {"method": "r²SCAN", "program": "our DFT code", "energy_above_hull_meV_per_atom": 20, "magnetic_order": "antiferromagnetic"}, "notes_on_the_results": {"notes": ["The remaining notes are on the crystal's structure and ground state.", "Another structure of this formula, one built by analogy with a form of CrAl₃, in space group I4/mmm, lies 16 meV per atom below the crystal."]}, "run_times": {"this_property": ["Our DFT code, r²SCAN single point with Bader charges (16 atoms, 392 k-points, spin-polarised): 16 s on 16 vCPUs (AMD EPYC)."]}}